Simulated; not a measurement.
{"formula": "EuAl2Ge", "space_group": "Pnma", "property": "relaxed structure and formation energy", "method": {"name": "r²SCAN", "program": "dft", "known_error": "On alloys and other crystals with few anions or none in our tests, it missed measured formation enthalpies by 0.05 eV per atom and volumes by 1.5% on average. Its competing phases and elements may have used one too. Put on one zero, their energies agreed within 0.13 meV per atom in nine of ten, but about one magnetic run in fifty ended in another state."}, "notes": ["A learned potential took the relaxation's first steps, and DFT finished it. No distortion of lower symmetry was looked for, except any that an order of spins or orbitals brings, so the crystal may be unstable against one.", "The hull is built from a list of measured and predicted phases of these elements, in the same method. Most of those were relaxed by a learned potential and then loosely by DFT, which in a few left the potential's cell as it was.", "The states at the Fermi level are averaged over about 0.1 eV.", "A label such as Al1 counts that element's sites, in the structure's order.", "The formation energy is relative to distorted bcc Eu (antiferromagnetic in r²SCAN), fcc Al and diamond Ge.", "Our list of phases has no other structure of this formula, so none was compared.", "r²SCAN puts Eu's filled 4f levels too high, which narrows the gap of a compound of divalent Eu or closes it, and its volume can be 5% too small.", "r²SCAN can choose the wrong magnetic order in a metal."], "caution": "Some of these results are doubtful; see the notes after them.", "structure": {"cell": {"a": 7.215, "b": 4.284, "c": 11.174}, "sites": [["Eu", "4c", 0.1458, 0.25, 0.1401], ["Al", "4c", 0.0273, 0.25, 0.6569], ["Al", "4c", 0.1496, 0.25, 0.4373], ["Ge", "4c", 0.1728, 0.25, 0.8593]], "relaxed_in": "r²SCAN", "before_relaxation": {"source": "a calculated one from the Materials Project", "space_group": "Pnma", "cell": {"a": 7.229, "b": 4.279, "c": 11.192}, "sites": [["Eu", "4c", 0.1452, 0.25, 0.1395], ["Al", "4c", 0.0276, 0.25, 0.6563], ["Al", "4c", 0.1499, 0.25, 0.4369], ["Ge", "4c", 0.1733, 0.25, 0.8584]]}}, "values": {"formation_energy_eV_per_atom": -0.503, "energy_above_hull_meV_per_atom": 0, "cohesive_energy_eV_per_atom": 3.81, "band_gap_eV": 0.0, "states_at_fermi_level_per_eV_per_atom": 0.13, "unenhanced_sommerfeld_coefficient_mJ_per_K2_per_mol_of_atoms": 0.31, "density_g_per_cm3": 5.36, "volume_Å3_per_atom": 21.59, "magnetic_order": "antiferromagnetic", "kind_of_order_is_decided_in_this_method": false, "net_moment_μB_per_formula_unit": 0.0, "dimensions_of_bonding": 3, "is_polar": false, "nearest_neighbours_Å": {"Al–Ge": 2.49, "Al–Al": 2.61, "Eu–Ge": 3.14}, "neighbours": {"Eu": "5 Ge (3 at 3.14 and 2 at 3.51 Å) and 9 Al at 3.19 to 3.74 Å", "Al1": "2 Ge at 2.49 and 2.56 Å, 3 Al (1 at 2.61 and 2 at 2.71 Å) and 4 Eu (2 at 3.19 and 2 at 3.36 Å)", "Al2": "3 Al (1 at 2.61 and 2 at 2.71 Å), 2 Ge at 2.64 Å and 5 Eu at 3.32 to 3.74 Å [2 more Al at 3.35 Å]", "Ge": "4 Al (1 at 2.49, 1 at 2.56 and 2 at 2.64 Å) and 5 Eu (3 at 3.14 and 2 at 3.51 Å)"}, "lowest_mixture_of_other_formulas": [{"formula": "EuAlGe", "space_group": "P6_3/mmc", "share_of_atoms": 0.375, "formation_energy_eV_per_atom": -0.64, "structure_is_by_analogy": true}, {"formula": "EuAl4", "space_group": "I4/mmm", "share_of_atoms": 0.312, "formation_energy_eV_per_atom": -0.314, "structure_is_from": "the Materials Project"}, {"formula": "EuAl2Ge2", "space_group": "P-3m1", "share_of_atoms": 0.312, "formation_energy_eV_per_atom": -0.514, "structure_is_from": "the Materials Project"}], "energy_above_that_mixture_meV_per_atom": -4}, "notes_on_the_results": {"notes": ["The relaxed crystal is itself among the listed phases, one from the Materials Project, and the Materials Project or the COD lists a sample in its space group.", "The magnetic order is undecided, since the lowest states are too close to rank with confidence.", "It has no gap, as the valence and conduction bands overlap, by at least 0.45 eV."]}, "run_times": {"relaxation_and_ground_state": ["r²SCAN single point (16 atoms, 24 k-points, spin-polarised): 22 s on 4 vCPUs (AMD EPYC).", "r²SCAN single point, 15 runs (spin-polarised): from 12 s (16 atoms, 162 k-points, light settings) to 48 s (32 atoms, 144 k-points) on 16 vCPUs (AMD EPYC), summing to 5.8 min.", "r²SCAN relaxation (16 atoms, 112 k-points, spin-polarised, 5 steps): 32 s on 16 vCPUs (AMD EPYC).", "r²SCAN single point with band energies, 3 runs (32 atoms, 144 k-points, spin-polarised): from 64 s (bands at 39 k-points) to 2.2 min (bands at 124 k-points) on 16 vCPUs (AMD EPYC), summing to 4.4 min.", "Together these used 2.9 vCPU-hours."]}}